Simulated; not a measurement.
{"formula": "FePt3", "space_group": "Pm-3m", "property": "relaxed structure and ground state", "method": {"name": "BLYP", "program": "dft", "in_general": "The crystal is relaxed with density functional theory in a plane-wave PAW code, using BLYP, a GGA functional, with spin. DFT starts from a learned potential's guess (PET-MAD or PET-OMat) where that lies near the starting structure, and from the starting structure too where the guess goes far. A few collinear magnetic orders are tried wherever a moment survives, and the relaxation keeps the starting symmetry unless such an order lowers it. All this is at 0 K, for perfectly ordered crystals, without zero-point energy, spin–orbit coupling, a Hubbard U or long-range dispersion forces."}, "values": {"volume_Å3_per_atom": 15.76, "density_g_per_cm3": 16.89, "formation_energy_eV_per_atom": -0.213, "band_gap_eV": 0.0, "magnetic_order": "antiferromagnetic", "net_spin_moment_μB_per_formula_unit": 0.0, "largest_atomic_spin_moment_μB": 3.31}, "structure": {"cell": {"a": 3.98}, "sites": [["Fe", "1a", 0, 0, 0], ["Pt", "3c", 0, 0.5, 0.5]], "relaxed_in": "BLYP", "starting_structure": "a measured one from the Crystallography Open Database", "before_relaxation": {"space_group": "Pm-3m", "cell": {"a": 3.864}, "sites": [["Fe", "1a", 0, 0, 0], ["Pt", "3c", 0, 0.5, 0.5]]}}, "measured": ["Measured at an unlisted temperature: a = 3.864 Å (The Canadian Mineralogist 13, 117, 1975; COD 9013737). The relaxed volume is 9.3% larger."], "notes_on_the_results": {"notes": ["Relaxed FePt₃: space group Pm-3m, 4 atoms in the primitive cell, 15.76 Å³ per atom, 16.89 g/cm³", "Neighbours: Fe has 12 Pt at 2.81 Å [cuboctahedron]. Pt has 4 Fe at 2.81 Å and 8 Pt at 2.81 Å [cuboctahedron]. The shortest Fe–Fe distance is 3.98 Å.", "Formation energy: −0.213 eV per atom, from ferromagnetic bcc Fe (space group Im-3m) and fcc Pt (space group Fm-3m).", "Magnetism: antiferromagnetic, with no net moment. Spins are opposed in 2/3 of the Fe–Fe pairs at 3.98 Å and in 2/3 at 5.63 Å. The spins form alternating (110) layers, 2.8 Å apart. The moments within atomic spheres, whose radii are about 0.4 of each atom's shortest bond and so grow with it, are Fe ±3.31 μB.", "This is the lowest state found from six collinear starts. On the structure relaxed from parallel spins, rougher runs with fewer k-points give the states these energies in meV per Fe, by the share of Fe–Fe pairs that are opposed: this order (2/3 at 3.99 Å), −53; 1/3 at 3.99 Å, −38; parallel, 0; all at 3.99 Å, +6.3. With each relaxed and with the full k-points, this state lies 54 meV per Fe below parallel spins. The list leaves out the state without moments, which lies at +1216.", "This order strains the crystal by up to 0.3%, which is averaged out in the structure above.", "Band gap (BLYP): none, so it is a metal. The density of states at the Fermi level, averaged over about 0.1 eV, is 0.99 per eV per atom."]}, "run_times": {"this_calculation": ["BLYP single point, 10 runs: from 3 s (4 atoms, 500 k-points, light settings) to 10 s (8 atoms, 686 k-points, spin-polarised) on 4 vCPUs, summing to 58 s.", "BLYP relaxation, 3 runs (spin-polarised): from 7 s (4 atoms, 686 k-points, 5 steps) to 29 s (4 atoms, 3,456 k-points, 4 steps) on 4 vCPUs, summing to 48 s.", "BLYP single point (4 atoms, 500 k-points, spin-polarised, light settings): 3 s on 4 vCPUs (AMD EPYC).", "BLYP single point with band energies (8 atoms, 686 k-points, bands at 183 k-points, spin-polarised): 36 s on 16 vCPUs (AMD EPYC).", "Together these used 17 vCPU-minutes."]}}